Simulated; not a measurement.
{"formula": "LiMnNiGe", "space_group": "F-43m", "property": "Bader charges", "method": {"name": "r²SCAN, with Bader's analysis of the density", "program": "our DFT code", "known_error": "In our tests on over 100 crystals, our DFT code's and VASP's mean charges of an element differed by 0.01 e in the median, and by about 0.3 e at most, in perchlorates, where our DFT code's match a calculation with all the electrons."}, "notes": ["A Bader charge is not an oxidation state: in a salt it's usually smaller, and in an alloy it also counts how the atoms share the space.", "Our own script averages the atoms' charges, and gives any maximum of the density on a bond between two like atoms of a non-metal or metalloid to those atoms.", "Electrons between the atoms, as in an electride, count as an atom's unless the density has a maximum there.", "The remaining notes are on the crystal's structure and ground state.", "r²SCAN can give a metal moments that are too large, or that the real one lacks, and can choose the wrong order."], "structure": {"cell": {"a": 5.814}, "sites": [["Li", "4a", 0, 0, 0], ["Mn", "4c", 0.25, 0.25, 0.25], ["Ni", "4b", 0.5, 0.5, 0.5], ["Ge", "4d", 0.75, 0.75, 0.75]], "relaxed_in": "r²SCAN", "starting_structure": "a calculated one from the Open Quantum Materials Database"}, "values": {"mean_charges_e": {"Li": 0.83, "Mn": 0.53, "Ni": -0.68, "Ge": -0.68}, "mean_basin_volumes_Å3": {"Li": 2.9, "Mn": 12.8, "Ni": 14.5, "Ge": 19.0}}, "ground_state": {"method": "r²SCAN", "program": "our DFT code", "energy_above_hull_meV_per_atom": 8, "magnetic_order": "ferromagnetic"}, "run_times": {"this_property": ["Our DFT code, r²SCAN single point with Bader charges (4 atoms, 16×16×16 k-mesh, spin-polarised): 78 s on 4 vCPUs (Intel Xeon)."]}}